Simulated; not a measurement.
{"title": "A matched pair for the selective deposition of Ru: Ru(tmm)(CO)₃, with SiMe₃(NMe₂) as the inhibitor, on O-covered Ru and on SiO₂", "precursor": "Ru(tmm)(CO)₃ [tricarbonyl(trimethylenemethane)ruthenium]", "inhibitor": "SiMe₃(NMe₂) [(dimethylamino)trimethylsilane]", "co-reactant": "H₂ [hydrogen]", "series": ["Selective deposition: Ru(tmm)(CO)₃ [tricarbonyl(trimethylenemethane)ruthenium], after SiMe₃(NMe₂) [(dimethylamino)trimethylsilane], on two surfaces. The first is each member in turn, and the second is amorphous SiO₂ with 4.1 OH per nm²"], "method": "Plane-wave PAW DFT, on periodic slabs. Learned potentials quenched any glass and proposed the poses and paths, and r²SCAN+rVV10 refined the lowest, so it gives the structures, bond lengths and charges. The other functionals' energies are single points on those structures, with hybrids only where the slab has a gap. A lower pose or path may exist, and only a few sorts of first reaction were searched. On a layer those were up to three sorts at what is left of the surface, and one attack on the inhibitor.", "known_errors": "Such calculations failed our test of whether they predict a measured selectivity. A kinetic rule, which we fixed beforehand, turned their energies into a call of growth on one surface, on the other, or with no selectivity. It was right for 22 of 50 published cases (44%), where always saying “no selectivity” is right for 25. Of the 25 selective cases it got 6 and had 3 backwards, and it called 9 of the other 25 selective. Where all the functionals agreed it was right for 19 of 38. On 24 further cases it got 11, as does that same guess. This tests the slabs, the energies and that rule together, and says nothing of any one energy's accuracy. The simpler comparisons of rates that are given here weren't tested themselves, and neither they nor the methods' agreement should be read as a forecast of whether or where a film grows. Each surface is one small, ideal patch, which is taken to stay as it is. A rate is that of the most reactive site that was found, however scarce, so a face with few such sites can seem as reactive as one with many. Steps, grain boundaries, dirt, later reactions, the precursor's decomposition in the gas and the growth of nuclei are left out, so a ratio of first steps' rates isn't a film's selectivity. This method's transition states missed our check against measurements: r²SCAN+rVV10 put 18 of 19, mostly of small molecules on silicon and metals, lower against the gas than experiments do, and was off by 0.38 eV on average (76% of their mean size, or 3.7 decades in a rate at 250 °C), and rev-vdW-DF2 by 0.30 eV (59%). A second check judged r²SCAN+rVV10's mean errors by pass marks that we fixed beforehand. Its measurements are mostly of small molecules, and its desorptions mostly of weakly bound ones, near 200 K. The 55 free-energy barriers to desorption from metals were 22% off, mostly too high, which passes, but is no better than guessing one value for all (rev-vdW-DF2 was 30% off, mostly too low, and misses). Without Au and Ag r²SCAN+rVV10's error is 32%, which would miss. The 31 on bare oxides and graphite were 18% off, which passes (rev-vdW-DF2 was 29% off, and misses). The 20 prefactors of desorption were 1.5 decades off, mostly too high, which only just passes, but is no better than guessing one value for all. The 16 free-energy barriers to a first reaction on metals were 26% off, mostly too low, which misses (rev-vdW-DF2 was 26% off, mostly too low, and misses). The 14 free-energy barriers to a layer's decomposition on metals were 51% off, mostly too high, which misses, and is no better than guessing one value for all (rev-vdW-DF2 was 50% off, and misses). The worst was four times too high, in a perfect layer that left its fragments no free site, and 3 more layers gave no value. The 10 chances that a precursor reacts at a collision were 4.2 decades off, too high in 8, which misses, and is no better than guessing one value for all (rev-vdW-DF2 was 4.0 decades off, too high in 8, and misses). About half of those references are our estimates from the dose that saturates a face, whereas the calculation is for its best site. The 12 chances that H₂ or CH₄ reacts at a collision with a metal were 1.6 decades off, too high in 12, which passes (rev-vdW-DF2 was 1.0 decades off, too high in 10, and passes). The 43 full layers' densities were 27% off, which misses. On metals the outcome was right for 42 of 43 molecules that react on heating, and 18 of 27 that leave whole, which misses. Another 5 of its slowest cases hadn't ended. No rate was checked for a precursor of Mo, Ru or Hf, on a native oxide, or for any precursor on a layer. The SiO₂ slab isn't in its lowest form. The values here count from the slab as it was prepared, unless they say otherwise.", "definitions": "Energies are electronic ones, in eV, with no zero-point term. A binding energy, a top and a reaction energy count from the surface and the molecule apart, and are negative where they lie lower. A reaction's top is its highest saddle, or what stands in for one, and its products may lie higher still. Its barrier is that top above the whole molecule's bound state, as it's given. No barrier was searched between that state and the gas or a path's start, so the desorption barrier is taken as the binding's size. A reaction's values are those of the site where its path was followed, and its product may lie lower at another. A table of the fastest reaction's rates takes each method's own fastest at each temperature. But on a layer each reaction's way in from the gas was followed too, and gives the top where it's the harder step. A layer's loss counts from the intact layer, with any co-reactant apart. It's that of one of the better-held molecules, so a weaker one may go sooner, and the last ones later. A method that has no value for it is given r²SCAN+rVV10's in the fates. Those and the uptakes are a freshly dosed layer's, before any co-reactant. A star marks what is bound to the surface, and ·H a molecule or ligand that has taken up a hydrogen.", "rates": {"about": "Rates are by transition-state theory, from each named method's energies on r²SCAN+rVV10's structures, with a value for each temperature. The spread is the range of the methods' logarithms. rev-vdW-DF2 and optB88-vdW are close kin, so their agreement shows little. Gases are ideal, with their translation, rigid rotation, symmetry number and spin. Calculated vibrations are r²SCAN+rVV10's harmonic ones, of the whole molecule and of the surface's light atoms that it engages. A small imaginary one counts as real, and any under 50 cm⁻¹ is raised to that. Estimated vibrations come from a rule of ours, which turns a gas's rigid motions into soft vibrations and is fitted to calculated ones, so their prefactors are only typical ones. On 919 calculated states, most of them outside that fit, it misses the free energy's thermal part by 12% on average (about 13-fold in a rate at 280 °C), and by far more with bulky ligands, so it's shifted to match a like calculated state where there is one. For a bulky precursor that is bonded or reacting on an insulator's layer, that shift instead comes from fits of ours to how tightly its structure is held, made on about 4,000 calculated states. With each face left out in turn, they miss those states' thermal part by 5% on average (about threefold in a rate at 250 °C). They're less sure in the most crowded states, and at a top that is no saddle. On a conductor's layer the same fits are used, and are less sure, since they were made on insulators. They're corrected there by half of their mean miss on the clean face, for that precursor or else for others. Every site is taken to cover 0.2 nm², to match the calculated one, to ignore its neighbours and to trap each molecule that strikes it while it's empty. Desorption follows from that by detailed balance. “At once” marks a constant over kT/h, about 10¹³ s⁻¹, where this theory fails and no spread is given. A reaction's rate is how fast an unreacted site is converted for good, if that were its only reaction. A product can fall back until its by-product leaves, or until a further step uses it up, which is assumed to take a second. Only the time that a site spends unreacted is counted, so a rate can exceed that step's. A layer's group that leaves as a molecule counts as lost only once it's in the gas. An H atom that splits off an arriving molecule on a metal is assumed not to return. The rate includes the wait for a molecule, so it can't exceed the collisions, and methods that all reach that limit may still differ on the barrier. Tunnelling, other conformers and a weakly bound molecule's free gliding are left out, so the spread isn't the whole error. These are single steps on an ideal face, and not rates of growth.", "celsius": [150, 250, 350], "pressures_Pa": {"precursor": 10, "inhibitor": 100, "co-reactant": 100}}, "surfaces": {"O-covered Ru": {"is": "Ru(0001), with a quarter layer of O in hcp hollows (2×2)", "work_function_eV": {"r²SCAN+rVV10": 5.29}}, "SiO₂": {"is": "amorphous SiO₂ with 4.1 OH per nm²", "note": "This is one patch of 1.5 nm² of one glass, whose sites differ from each other and from other patches'. It has strained small rings, and hollows about 5 Å deep.", "its_form_here": "These are the values of another form of the surface, 0.02 eV below the prepared one in r²SCAN+rVV10, to which it relaxed once a molecule was taken off.", "slab's_band_edges_from_the_vacuum_eV": {"r²SCAN+rVV10": {"highest_filled": -7.92, "lowest_empty": -1.73}, "HSE06-D3(BJ)": {"highest_filled": -8.86, "lowest_empty": -1.55}}}}, "precursor_on_the_clean_surfaces": {"O-covered Ru": {"cell": "1.01 nm², 68 atoms before the gas, 3×3 k-points and 540 eV", "whole_molecule": {"held_by": "9 bonds between its C and the face's Ru, 3 bonds between its Ru and the face's Ru and 3 bonds between its O and the face's Ru", "shortest_distances_Å": {"its C to the face's Ru": 2.17, "its Ru to the face's Ru": 2.71, "its O to the face's Ru": 2.16}, "its_most_stretched_bond": "C–O, by 8%", "bader_charge_of_the_bound_molecule_e": -1.22, "binding_energy_eV": {"r²SCAN+rVV10": -3.38, "rev-vdW-DF2": -2.79, "optB88-vdW": -2.49, "spread": "0.89 eV (26%)"}, "vibrations": "calculated", "desorption": {"log10_prefactor_per_second_at_250_C": 20.7, "log10_rate_constant_per_second": {"r²SCAN+rVV10": [-19.3, -11.6, -6.4], "rev-vdW-DF2": [-12.2, -5.9, -1.6], "optB88-vdW": [-8.6, -3.0, 0.8], "spread": [10.7, 8.6, 7.2]}}}, "fastest_reaction_by_r²SCAN+rVV10_at_250_C": {"equation": "Ru(tmm)(CO)₃ → C₇H₅O₃Ru* + H*, by C–H scission, on the face's metal atoms", "doubts": ["Some of these results are doubtful; see the notes after them."], "sort": "scission of one of its C–H bonds on the face's metal atoms", "lengths_at_its_top_Å": {"C–H, parting": 1.64}, "bader_charge_of_the_gas's_atoms_at_its_end_e": -1.11, "reaction_energy_eV": {"r²SCAN+rVV10": -2.56, "rev-vdW-DF2": -2.05, "optB88-vdW": -1.79, "spread": "0.77 eV (30%)"}, "vibrations": "calculated", "log10_prefactor_per_second_at_250_C": 14.1, "notes_on_the_results": {"doubts": ["By r²SCAN+rVV10 at 250 °C its H could return within a second, so its rate holds only if that H is carried off.", "Its reaction energy is that of a lower form of the product, to which no way was calculated."]}}, "other_reactions": [{"equation": "Ru(tmm)(CO)₃ → Ru(tmm)(CO)₂* + CO*", "r²SCAN+rVV10": {"reaction_energy_eV": -3.43}, "notes_on_the_results": {"doubts": ["At 250 °C its product mostly falls back."]}}]}, "SiO₂": {"cell": "1.45 nm², 101 atoms before the gas, 1×1 k-points and 540 eV", "whole_molecule": {"held_by": "1 hydrogen bond between its O and the face's H", "shortest_distances_Å": {"its O to the face's H": 2.04}, "bader_charge_of_the_bound_molecule_e": 0.04, "binding_energy_eV": {"r²SCAN+rVV10": -0.86, "rev-vdW-DF2": -0.73, "optB88-vdW": -1.06, "HSE06-D3(BJ)": -0.93, "ωB97M-V": -0.89, "spread": "0.33 eV (38%)"}, "vibrations": "calculated", "desorption": {"log10_prefactor_per_second_at_250_C": 17.6, "log10_rate_constant_per_second": {"r²SCAN+rVV10": [8.8, 10.5, 11.6], "rev-vdW-DF2": [10.3, 11.7, 12.7], "optB88-vdW": [6.3, 8.5, 9.9], "HSE06-D3(BJ)": [7.9, 9.8, 11.0], "ωB97M-V": [8.4, 10.2, 11.4], "spread": [4.0, 3.2, 2.8]}}}, "fastest_reaction_by_r²SCAN+rVV10_at_250_C": {"equation": "O–H* + Ru(tmm)(CO)₃ → O–Ru(CO)₃(tmm·H)*", "doubts": ["Some of these results are doubtful; see the notes after them."], "sort": "addition of the face's O–H to its tmm ligand and its Ru", "lengths_at_its_top_Å": {"O–H, parting": 1.51, "H–C, forming": 1.3, "Ru–O, forming": 3.41}, "bader_charge_of_the_gas's_atoms_at_its_end_e": 0.73, "reaction_energy_eV": {"r²SCAN+rVV10": -1.23, "rev-vdW-DF2": -1.05, "optB88-vdW": -1.39, "HSE06-D3(BJ)": -1.19, "ωB97M-V": -1.33, "spread": "0.34 eV (28%)"}, "vibrations": "calculated", "log10_prefactor_per_second_at_250_C": 12.0, "notes_on_the_results": {"doubts": ["By r²SCAN+rVV10 at 250 °C its product mostly falls back, so its rate rests on the assumed further step, and would be higher if that is quicker.", "Its reaction energy is that of a lower form of the product, to which no way was calculated."]}}, "other_reactions": [{"equation": "Ru(tmm)(CO)₃ → Ru(tmm)(CO)₂* + CO", "doubts": ["Some of these results are doubtful; see the notes after them."], "r²SCAN+rVV10": {"reaction_energy_with_the_by_product_in_the_gas_eV": 0.93}, "notes_on_the_results": {"doubts": ["Its saddle is very loose, or another motion's."]}}]}}, "inhibitor_on_the_clean_surfaces": {"O-covered Ru": {"cell": "1.01 nm², 68 atoms before the gas, 3×3 k-points and 540 eV", "whole_molecule": {"held_by": "no bond or hydrogen bond, going by distances", "shortest_distances_Å": {"its H to the face's Ru": 2.05}, "bader_charge_of_the_bound_molecule_e": 0.13, "binding_energy_eV": {"r²SCAN+rVV10": -1.21, "rev-vdW-DF2": -0.91, "optB88-vdW": -1.03, "spread": "0.30 eV (25%)"}, "vibrations": "calculated", "desorption": {"log10_prefactor_per_second_at_250_C": 18.6, "log10_rate_constant_per_second": {"r²SCAN+rVV10": [5.0, 7.7, 9.4], "rev-vdW-DF2": [8.6, 10.6, 11.8], "optB88-vdW": [7.1, 9.3, 10.8], "spread": [3.6, 2.9, 2.4]}}}, "fastest_reaction_by_r²SCAN+rVV10_at_250_C": {"equation": "SiMe₃(NMe₂) → C₅H₁₄NSi* + H*, by C–H scission, on the face's metal atoms", "doubts": ["Some of these results are doubtful; see the notes after them."], "sort": "scission of one of its C–H bonds on the face's metal atoms", "lengths_at_its_top_Å": {"C–H, parting": 1.75}, "bader_charge_of_the_gas's_atoms_at_its_end_e": -0.01, "vibrations": "calculated", "log10_prefactor_per_second_at_250_C": 13.9, "notes_on_the_results": {"doubts": ["By r²SCAN+rVV10 at 250 °C its H could return within a second, so its rate holds only if that H is carried off."]}}, "other_reactions": [{"equation": "SiMe₃(NMe₂) → SiMe₃* + NMe₂*", "doubts": ["Some of these results are doubtful; see the notes after them."], "notes_on_the_results": {"doubts": ["A stretch of its way has no located saddle, and a higher one may lie there.", "Its reaction energy is that of a lower form of the product, to which no way was calculated."]}}]}, "SiO₂": {"cell": "1.45 nm², 101 atoms before the gas, 1×1 k-points and 540 eV", "whole_molecule": {"held_by": "1 hydrogen bond between its N and the face's H", "shortest_distances_Å": {"its N to the face's H": 1.61}, "its_most_stretched_bond": "Si–N, by 3%", "bader_charge_of_the_bound_molecule_e": 0.12, "binding_energy_eV": {"r²SCAN+rVV10": -1.08, "rev-vdW-DF2": -1.06, "optB88-vdW": -1.3, "HSE06-D3(BJ)": -1.18, "ωB97M-V": -1.06, "spread": "0.24 eV (22%)"}, "vibrations": "calculated", "desorption": {"log10_prefactor_per_second_at_250_C": 18.4, "log10_rate_constant_per_second": {"r²SCAN+rVV10": [6.5, 8.8, 10.3], "rev-vdW-DF2": [6.8, 9.0, 10.5], "optB88-vdW": [4.0, 6.7, 8.6], "HSE06-D3(BJ)": [5.4, 7.9, 9.6], "ωB97M-V": [6.9, 9.1, 10.6], "spread": [2.9, 2.4, 2.0]}}}, "fastest_reaction_by_r²SCAN+rVV10_at_250_C": {"equation": "O–H* + SiMe₃(NMe₂) → O–SiMe₃* + HNMe₂", "doubts": ["Some of these results are doubtful; see the notes after them."], "sort": "exchange of its NMe₂ with the face's O–H", "lengths_at_its_top_Å": {"O–H, parting": 2.16, "H–N, forming": 1.02, "Si–O, forming": 1.93}, "reaction_energy_with_the_by_product_in_the_gas_eV": {"r²SCAN+rVV10": -0.99, "rev-vdW-DF2": -0.92, "optB88-vdW": -1.02, "HSE06-D3(BJ)": -1.01, "ωB97M-V": -1.0, "spread": "0.10 eV (10%)"}, "desorption_barrier_of_the_by_product_eV": {"r²SCAN+rVV10": 0.51, "rev-vdW-DF2": 0.47, "optB88-vdW": 0.66, "HSE06-D3(BJ)": 0.54, "ωB97M-V": 0.54, "spread": "0.19 eV (37%)"}, "vibrations": "calculated", "log10_prefactor_per_second_at_250_C": 12.1, "notes_on_the_results": {"doubts": ["An approximate top stands in for its transition state, so its rate is rough.", "Its top is a saddle that a separate search of ours found, and wasn't converged again here."]}}}}, "inhibitor_layers": {"O-covered Ru": {"form": "a layer of SiC₃H₉ and C₂H₆N from SiMe₃(NMe₂), held by Si–O bonds (SiMe₃(NMe₂) → SiC₃H₉* + C₂H₆N*)", "molecules_in_the_cell": 2, "molecules_per_nm2": 1.1, "height_Å": 3.8, "bonds_to_the_face_of_its_largest_fragment": {"Si–O": {"for_each_molecule": 1.0, "mean_Å": 1.68}}, "share_of_the_face_hidden_from_above": 0.61, "widest_opening_from_above_Å": 3.3, "widest_opening_with_one_missing_Å": 7.5, "energy_of_adding_the_first_eV": {"r²SCAN+rVV10": -2.33, "rev-vdW-DF2": -1.96, "optB88-vdW": -2.05, "spread": "0.37 eV (16%)"}, "loss_by_heat": {"equation": "C₃H₉Si* → CH₃* + C₂H₆Si*", "doubts": ["Only the scission of one of each molecule's Si–C bonds was searched. Its other bonds may part far sooner.", "Some of these results are doubtful; see the notes after them."], "reaction_energy_eV": {"r²SCAN+rVV10": 0.81, "rev-vdW-DF2": 0.87, "optB88-vdW": 1.05, "spread": "0.24 eV (30%)"}, "vibrations": "calculated and estimated", "log10_rate_of_crossing_its_top_per_molecule_per_second": {"r²SCAN+rVV10": [1.5, 3.6, 5.1], "rev-vdW-DF2": [0.9, 3.2, 4.7], "optB88-vdW": [-0.7, 1.9, 3.7], "spread": [2.2, 1.7, 1.4]}, "notes_on_the_results": {"doubts": ["By r²SCAN+rVV10 at 250 °C its product mostly falls back, so its rate of crossing is an upper limit on its decomposing by this path.", "In C₃H₉Si* → CH₃* + C₂H₆Si* nothing was followed to the gas. Its products lie where the path ended, which may be far above their lowest places. So the molecule may decompose nearly as fast as it crosses that top."]}}}, "SiO₂": {"form": "a layer of SiC₃H₉ from SiMe₃(NMe₂), held by Si–O bonds, in place of some of the face's H (SiMe₃(NMe₂) + H* → SiC₃H₉* + C₂H₇N)", "molecules_in_the_cell": 4, "molecules_per_nm2": 2.8, "height_Å": 3.1, "bonds_to_the_face": {"Si–O": {"for_each_molecule": 1.0, "mean_Å": 1.67}}, "share_of_the_face_hidden_from_above": 0.79, "widest_opening_from_above_Å": 3.2, "widest_opening_with_one_missing_Å": 5.1, "face's_protons_left_in_the_cell": {"O–H": 2}, "energy_of_adding_the_first_eV": {"r²SCAN+rVV10": -1.06, "rev-vdW-DF2": -0.97, "optB88-vdW": -1.11, "HSE06-D3(BJ)": -1.12, "ωB97M-V": -1.06, "spread": "0.15 eV (14%)"}, "loss_by_heat": {"equation": "C₃H₉OSi* + H* → C₃H₁₀OSi", "doubts": ["Some of these results are doubtful; see the notes after them."], "reaction_energy_with_the_by_product_in_the_gas_eV": {"r²SCAN+rVV10": 2.16, "rev-vdW-DF2": 1.95, "optB88-vdW": 2.21, "HSE06-D3(BJ)": 2.31, "ωB97M-V": 2.17, "spread": "0.36 eV (17%)"}, "vibrations": "calculated and estimated", "log10_rate_per_molecule_per_second": {"r²SCAN+rVV10": [-5.6, -1.4, 1.1], "rev-vdW-DF2": [-3.7, -0.4, 1.9], "optB88-vdW": [-6.0, -1.5, 1.2], "HSE06-D3(BJ)": [-7.2, -2.5, 0.2], "ωB97M-V": [-5.7, -1.7, 0.8], "spread": [3.5, 2.1, 1.7]}, "notes_on_the_results": {"doubts": ["Its top has no imaginary vibration among the atoms that were moved, so it's very flat, or needs more of the face to move.", "A path with a saddle 0.28 eV lower was passed over, for its poorer product or its other stages.", "The step C₃H₉OSi* + H* → C₃H₁₀OSi uses up a cell's 2 remaining acidic H, so by itself it can take at most 2 of its 4 molecules, and only thins the layer.", "The layer is crowded, in that its weakest molecule gains 0.4 eV less than a lone one in r²SCAN+rVV10. Any one molecule's loss can relieve that, so a fast loss may only thin the layer."]}}, "loss_by_H₂": {"equation": "C₃H₉Si* + H₂ → C₃H₁₀Si + H*", "doubts": ["Some of these results are doubtful; see the notes after them."], "reaction_energy_with_the_by_product_in_the_gas_eV": {"rev-vdW-DF2": 1.13, "optB88-vdW": 1.4, "HSE06-D3(BJ)": 1.21, "ωB97M-V": 1.29}, "vibrations": "calculated", "log10_rate_per_molecule_per_second": {"rev-vdW-DF2": [-24.9, -19.4, -15.7], "optB88-vdW": [-25.6, -20.0, -16.1], "HSE06-D3(BJ)": [-25.7, -16.2], "ωB97M-V": [-27.4, -21.4, -17.4]}, "notes_on_the_results": {"doubts": ["The layer is crowded, in that its weakest molecule gains 0.4 eV less than a lone one in r²SCAN+rVV10. Any one molecule's loss can relieve that, so a fast loss may only thin the layer."]}}}}, "precursor_on_a_full_layer": {"O-covered Ru": {"note": "These take the layer as given, though r²SCAN+rVV10 doesn't show it to stay at 150 or 250 or 350 °C.", "cell": "1.76 nm², with 163 atoms in the slab and its layer, 2×2 k-points and a cutoff of 540 eV", "doubts": ["Some of these results are doubtful; see the notes after them."], "not_searched": ["No attack on the inhibitor was searched, since none of the usual sorts suits it and this precursor."], "whole_molecule": {"held_by": "bonding of its C to the face's Ru, bonding of its O to the face's Ru and bonding of its Ru to the face's Ru", "shortest_distances_Å": {"its C to the face's Ru": 2.14}, "height_of_its_Ru_above_the_undisturbed_layer's_highest_heavy_atom_Å": -1.7, "bader_charge_of_the_bound_molecule_e": -1.25, "binding_energy_eV": {"r²SCAN+rVV10": -2.21, "rev-vdW-DF2": -1.53, "optB88-vdW": -1.37, "spread": "0.84 eV (38%)"}, "vibrations": "estimated", "desorption": {"log10_prefactor_per_second_at_250_C": 19.8, "log10_rate_constant_per_second": {"r²SCAN+rVV10": [-5.8, -0.9, 2.4], "rev-vdW-DF2": [2.2, 5.6, 7.9], "optB88-vdW": [4.1, 7.1, 9.2], "spread": [9.9, 8.0, 6.8]}}}, "fastest_reaction_by_r²SCAN+rVV10_at_250_C": {"equation": "Ru(tmm)(CO)₃ → C₇H₅O₃Ru* + H*, by C–H scission, on the face's metal atoms", "doubts": ["Its product was made from a whole precursor that had reached the metal, by moving one H atom, and no path to that form was searched.", "Some of these results are doubtful; see the notes after them."], "sort": "scission of one of its C–H bonds on the face's metal atoms", "lengths_at_its_top_Å": {"C–H, parting": 1.66}, "reaction_energy_eV": {"r²SCAN+rVV10": -2.16, "rev-vdW-DF2": -1.47, "optB88-vdW": -1.14, "spread": "1.02 eV (47%)"}, "vibrations": "estimated", "log10_prefactor_per_second_at_250_C": 12.3, "notes_on_the_results": {"doubts": ["By r²SCAN+rVV10 at 250 °C its H could return within a second, so its rate holds only if that H is carried off.", "The search moved inhibitors by up to 3.7 Å across the face, and the energies include that. No barrier to those moves was calculated, so the layer may block more than this shows."]}}, "notes_on_the_results": {"doubts": ["The search moved inhibitors by up to 3.6 Å across the face, and the energies include that. No barrier to those moves was calculated, so the layer may block more than this shows."]}}, "SiO₂": {"note": "These take the layer as given, though r²SCAN+rVV10 doesn't show it to stay at 350 °C.", "cell": "1.45 nm², with 149 atoms in the slab and its layer, 1×1 k-points and a cutoff of 540 eV", "not_searched": ["No attack on the inhibitor was searched, since none of the usual sorts suits it and this precursor."], "whole_molecule": {"held_by": "no bond or hydrogen bond, going by distances", "shortest_distances_Å": {"its O to the face's Si": 3.42}, "height_of_its_Ru_above_the_undisturbed_layer's_highest_heavy_atom_Å": 1.5, "bader_charge_of_the_bound_molecule_e": -0.02, "binding_energy_eV": {"r²SCAN+rVV10": -0.53, "rev-vdW-DF2": -0.45, "optB88-vdW": -0.72, "HSE06-D3(BJ)": -0.57, "ωB97M-V": -0.59, "spread": "0.27 eV (51%)"}, "vibrations": "estimated", "desorption": {"log10_rate_constant_per_second": {"r²SCAN+rVV10": [12.6, "at once", "at once"], "rev-vdW-DF2": ["at once", "at once", "at once"], "optB88-vdW": [10.3, 11.7, 12.6], "HSE06-D3(BJ)": [12.1, "at once", "at once"], "ωB97M-V": [11.8, 12.9, "at once"]}}}, "other_reactions": [{"equation": "O–H* + Ru(tmm)(CO)₃ → O–Ru(CO)₃(tmm·H)*", "doubts": ["Some of these results are doubtful; see the notes after them."], "r²SCAN+rVV10": {"reaction_energy_eV": 1.49}, "notes_on_the_results": {"doubts": ["At 250 °C its product mostly falls back.", "Its saddle wasn't followed down to the reactants and the products."]}}]}}, "precursor_on_a_layer_with_one_molecule_missing": {"O-covered Ru": {"note": "These take the layer as given, though r²SCAN+rVV10 doesn't show it to stay at 150 or 250 or 350 °C.", "cell": "1.76 nm², with 141 atoms in the slab and its layer, 2×2 k-points and a cutoff of 540 eV", "not_searched": ["No further reaction was searched, since in the learned potential the precursor reacts freely with the face itself."], "whole_molecule": {"held_by": "bonding of its C to the face's Ru, bonding of its Ru to the face's Ru and bonding of its O to the face's Ru", "shortest_distances_Å": {"its C to the face's Ru": 2.2}, "height_of_its_Ru_above_the_undisturbed_layer's_highest_heavy_atom_Å": -1.3, "bader_charge_of_the_bound_molecule_e": -0.99, "binding_energy_eV": {"r²SCAN+rVV10": -3.03, "rev-vdW-DF2": -2.52, "optB88-vdW": -2.37, "spread": "0.66 eV (22%)"}, "vibrations": "estimated", "desorption": {"log10_prefactor_per_second_at_250_C": 19.7, "log10_rate_constant_per_second": {"r²SCAN+rVV10": [-15.7, -8.9, -4.4], "rev-vdW-DF2": [-9.6, -4.0, -0.2], "optB88-vdW": [-7.8, -2.5, 1.0], "spread": [7.9, 6.4, 5.4]}}}, "fastest_reaction_by_r²SCAN+rVV10_at_250_C": {"equation": "Ru(tmm)(CO)₃ → Ru(tmm)(CO)₂* + CO*", "doubts": ["Some of these results are doubtful; see the notes after them."], "sort": "scission of its Ru–CO bond", "lengths_at_its_top_Å": {"Ru–C, parting": 2.15}, "reaction_energy_eV": {"r²SCAN+rVV10": -3.28, "rev-vdW-DF2": -2.74, "optB88-vdW": -2.74, "spread": "0.54 eV (16%)"}, "vibrations": "estimated", "log10_prefactor_per_second_at_250_C": 13.1, "notes_on_the_results": {"doubts": ["By r²SCAN+rVV10 at 250 °C its product mostly falls back, so its rate rests on the assumed further step, and would be higher if that is quicker, as when its parts move apart on the metal or one of them desorbs."]}}}, "SiO₂": {"note": "These take the layer as given, though r²SCAN+rVV10 doesn't show it to stay at 350 °C.", "cell": "1.45 nm², with 137 atoms in the slab and its layer, 1×1 k-points and a cutoff of 540 eV", "not_searched": ["No attack on the inhibitor was searched, since none of the usual sorts suits it and this precursor."], "whole_molecule": {"held_by": "no bond or hydrogen bond, going by distances", "shortest_distances_Å": {"its H to the face's Si": 3.04}, "height_of_its_Ru_above_the_undisturbed_layer's_highest_heavy_atom_Å": 0.5, "bader_charge_of_the_bound_molecule_e": -0.01, "binding_energy_eV": {"r²SCAN+rVV10": -0.66, "rev-vdW-DF2": -0.52, "HSE06-D3(BJ)": -0.64, "ωB97M-V": -0.72}, "vibrations": "estimated", "desorption": {"log10_prefactor_per_second_at_250_C": 17.6, "log10_rate_constant_per_second": {"r²SCAN+rVV10": [11.0, 12.3, "at once"], "rev-vdW-DF2": [12.6, "at once", "at once"], "optB88-vdW": [8.8, 10.5, 11.6], "HSE06-D3(BJ)": [12.4, "at once"], "ωB97M-V": [10.4, 11.8, 12.7]}}}, "fastest_reaction_by_r²SCAN+rVV10_at_250_C": {"equation": "O–H* + Ru(tmm)(CO)₃ → O–Ru(CO)₃(tmm·H)*", "doubts": ["Some of these results are doubtful; see the notes after them."], "sort": "addition of the face's O–H to its tmm ligand and its Ru", "lengths_at_its_top_Å": {"O–H, parting": 1.6, "H–C, forming": 1.22, "Ru–O, forming": 3.1}, "reaction_energy_eV": {"rev-vdW-DF2": 0.03, "optB88-vdW": -0.38, "HSE06-D3(BJ)": -0.05, "ωB97M-V": -0.35}, "vibrations": "estimated", "log10_prefactor_per_second_at_250_C": 12.5, "notes_on_the_results": {"doubts": ["By r²SCAN+rVV10 at 250 °C its product mostly falls back, so its rate rests on the assumed further step, and would be higher if that is quicker."]}}, "other_reactions": [{"equation": "Ru(tmm)(CO)₃ → Ru(tmm)(CO)₂* + CO", "r²SCAN+rVV10": {"reaction_energy_with_the_by_product_in_the_gas_eV": 1.1}}]}}, "comparison": {"about": "These are calculated steps on ideal slabs, and no forecast of whether or where a film grows, even where the methods agree. A rule that we built on such steps called 22 of 50 published cases of selective deposition rightly (44%), where always saying “no selectivity” gets 25. What follows comes from the same states as the rates above. The precursor's uptake is how often an empty site gains it for at least a second. Where the bound molecule stays that long, every collision is assumed to count, less any that a calculated saddle before that state turns back. Otherwise it's the collisions times the chance of its likeliest reaction that leaves its central atom there. It has a range where a product can fall back or carry that atom off, or where the whole molecule, if it ignored its neighbours, would fill most sites but leaves within a second, as the further step that uses that state up takes a second or no time. Where r²SCAN+rVV10 has a by-product leave within that second, its calculated exit is the further step, and gives no range. By our own criterion the inhibitor stays where a lone molecule takes the layer's form within 100 s at 100 Pa, and then can't return to the gas within a second. A form that loses an H to a metal, or an acidic one to a bare metallic nitride's N or a metal's adsorbed O (whose hop to the metal is assumed), stays instead unless it's over 0.2 eV uphill in free energy, with that H adsorbed or gone as H₂ at 0.1 Pa, and always where we lack the H's energy. The layer is then taken to be complete, unless heat removes one of its molecules, or takes one over the top of a scission on a metal (other than a β hydrogen's), within a second, which may only thin it, and the precursor then has no rate. Nor has it where a form that wouldn't last crosses such a top, or loses one of two fragments other than H, sooner than it returns to the gas. Otherwise, where no form stays the surface is taken to be clean, though a few molecules may still break there, and where only another form does, whose layer wasn't calculated, the precursor has no rate. A layer is full by our own cut-off on what a further molecule gains, and a missing molecule's site is as it was before the inhibitor came. Further bonds, cross-links and reactions of a molecule's leftover ligands are left out, and only a few sorts of loss were searched. A form that has given off a by-product is assumed not to return, though on a hydroxylated oxide it might, by taking a neighbouring OH's proton.", "the_inhibitor's_fate": {"O-covered Ru": {"note": "These leave out a possible way of decomposing, which wasn't searched.", "r²SCAN+rVV10": ["thins or decomposes", "thins or decomposes", "thins or decomposes"], "rev-vdW-DF2": ["thins or decomposes", "thins or decomposes", "thins or decomposes"], "optB88-vdW": ["stays", "thins or decomposes", "thins or decomposes"]}, "SiO₂": {"r²SCAN+rVV10": ["stays", "stays", "is thinned by heat"], "rev-vdW-DF2": ["stays", "stays", "is thinned by heat"], "optB88-vdW": ["stays", "stays", "is thinned by heat"], "HSE06-D3(BJ)": ["stays", "stays", "is thinned by heat"], "ωB97M-V": ["stays", "stays", "is thinned by heat"]}}, "log10_of_the_precursor's_uptake_on_O-covered Ru_over_that_on_SiO₂": {"without the inhibitor": {"r²SCAN+rVV10": [7.6, 8.0, "7.0 to 9.6"], "rev-vdW-DF2": [8.5, "7.9 to 9.6", "7.5 to 11.0"], "optB88-vdW": [4.5, "4.7 to 6.4", "4.8 to 8.3"], "spread": [4.0, 3.3, 2.7]}}, "at_250_C": {"the inhibitor": "By r²SCAN+rVV10, on O-covered Ru the inhibitor thins or decomposes, and on SiO₂ it stays. On O-covered Ru heat breaks up a better-held molecule of the layer in very roughly 10^-4 s (C₃H₉Si* → CH₃* + C₂H₆Si*, +0.8 eV), though its fragments may rejoin. What that leaves can differ from the calculated gap. On SiO₂ the inhibitor's own barrier is rough, as its top is no saddle. On SiO₂ heat removes a better-held molecule of the layer in very roughly 10^1 s (C₃H₉OSi* + H* → C₃H₁₀OSi, +2.2 eV), but that uses up the acidic H, and so only thins it. What that leaves can differ from the calculated gap. On SiO₂ one more molecule would still lower the free energy, by about 0.5 eV. On SiO₂ our full layer is denser than most measured trimethylsilyl layers on silica, so a real one may block far less.", "without the inhibitor": "By r²SCAN+rVV10, on O-covered Ru the precursor binds by 3.4 eV and stays, and is assumed to be taken up at every collision, which is an upper limit, as any barrier on its way in is left out. On SiO₂ the precursor is taken up by reacting (O–H* + Ru(tmm)(CO)₃ → O–Ru(CO)₃(tmm·H)*), at about 10^-4 s⁻¹. Its calculated uptake is at least tenfold faster on O-covered Ru by all 3 methods."}}}